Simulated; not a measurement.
{"material": "amorphous Ge₀.₉Dy₀.₁O₁.₉₅ on 4H-SiC", "family": "amorphous insulators on GaN and silicon carbide", "design": {"channel": "4H-SiC", "host": "Ge", "guest": "Dy", "share": 0.1, "nitrogen": 0}, "what": "one periodic stack of amorphous Ge₀.₉Dy₀.₁O₁.₉₅ and 4H-SiC(0001), with two interfaces", "formula": "Dy4C120Ge32H24O82Si120", "method": "Quenched from the melt with the learned potential PET-MAD, and partly relaxed in r²SCAN (our DFT code) with the channel's inner planes held. The barriers use this stack's line-up, HSE06 edges for the channel, and dielectric-dependent PBE0 edges for the vibrating glass. The channel is two mirrored halves, whose backs are capped with hydrogen and face each other across a gap.", "check_against_measurements": {"summary": "Barriers for holes were compared with 18 photoemission values from three groups, mostly of simple oxides on GaN. A change of insulator within one group's values was 0.63 eV off, against 1.03 eV for predicting no change, but among the metal oxides alone it was hardly better than predicting no change. Barriers for electrons failed the same check (1.6 eV off, no better than no change), and oxynitrides, the interface's own dipole and the other properties are unchecked.", "properties": {"barrier for holes": {"bar": "missed, with an error in a change of 0.63 eV, where 0.5 was allowed and predicting no change gives 1.03", "least_change_taken_as_resolved": "0.65 eV"}}, "failed": {"barrier for electrons": "an error in a change of 1.63 eV, against a bar of 0.50 and 1.60 for predicting no change"}}, "known_limit": "Against 12 measured cases on GaN and SiC, ten of this method's conduction edges were within about 0.8 eV, as often high as low. MgO's was about 3 eV too low, and that of an oxide of Al and Ti 1.5 eV too high. So a change in the barrier for electrons between insulators was no better than predicting none. Where our DFT code holds a lanthanide's 4f shell in the core, it uses pslibrary's PAW files with an added f projector. That projector was set by agreement with VASP, so a repeat in VASP isn't wholly independent.", "caveats": ["The learned potential treated Dy as Y. DFT has Dy with its 4f shell in the core, so the edges leave out any 4f levels.", "By our own rule, a cell is partly crystallised if its cations' strongest Bragg peak is over half a perfect crystal's. Glassy ones have 0.15 to 0.4 of it, and some lie between.", "The hybrid's gaps of these glasses can miss those of real films by about 2 eV either way. Silica's is 9.9 eV against a measured 8.9 (Afanas'ev and Stesmans, 2000), and MgO's barriers on GaN are 2.3 eV for holes and 0.1 for electrons, against a measured 1.2 and 2.8 (Supardan and colleagues, 2019)."], "quench_ps": 13.8, "partly_crystallised": false, "strongest_bragg_peak_of_the_cations": 0.293, "barriers_ev": {"electrons": -0.87, "holes": 3.956}, "r2scan_gap_at_one_k_point_ev": 1.122, "largest_force_left_ev_angstrom": 0.038, "structure_from_learned_potential": {"lattice_angstrom": [[9.228, 5.328, 0.0], [-9.228, 5.328, 0.0], [0.0, 0.0, 46.755]], "sites_fractional": [["Si", 0.0028, 0.5032, 0.5859], ["Si", 0.1665, 0.8353, 0.5844], ["Si", 0.0066, 0.0081, 0.5872], ["Si", 0.1731, 0.3414, 0.5864], ["Si", 0.3313, 0.6732, 0.586], ["Si", 0.3362, 0.1672, 0.5848], ["Si", 0.4998, 0.5004, 0.5857], ["Si", 0.6639, 0.8311, 0.5877], ["Si", 0.5049, 0.0033, 0.5871], ["Si", 0.6673, 0.3316, 0.5863], ["Si", 0.8315, 0.6666, 0.5858], ["Si", 0.8352, 0.1715, 0.5868], ["C", 0.1656, 0.6685, 0.5714], ["C", 0.3368, 0.0005, 0.5725], ["C", 0.1706, 0.1722, 0.5725], ["C", 0.3358, 0.507, 0.5726], ["C", 0.5005, 0.8363, 0.573], ["C", 0.5022, 0.3344, 0.5724], ["C", 0.6663, 0.6671, 0.5726], ["C", 0.8349, 0.0017, 0.5746], ["C", 0.6681, 0.1671, 0.5722], ["C", 0.8341, 0.5002, 0.573], ["C", 0.9993, 0.837, 0.573], ["C", 0.0032, 0.3361, 0.5733], ["Si", 0.1664, 0.6667, 0.5318], ["Si", 0.3345, 1.0, 0.5322], ["Si", 0.167, 0.1677, 0.5323], ["Si", 0.3337, 0.5014, 0.5324], ["Si", 0.5001, 0.834, 0.5327], ["Si", 0.5006, 0.3336, 0.5323], ["Si", 0.6664, 0.6668, 0.5325], ["Si", 0.8335, 0.0001, 0.5333], ["Si", 0.6666, 0.1663, 0.5323], ["Si", 0.8333, 0.4998, 0.5326], ["Si", 0.9994, 0.8341, 0.5325], ["Si", 0.0005, 0.3337, 0.5327], ["C", 0.1667, 0.5, 0.5189], ["C", 0.3333, 0.8333, 0.5189], ["C", 0.1667, 1.0, 0.5189], ["C", 0.3333, 0.3333, 0.5189], ["C", 0.5, 0.6667, 0.5189], ["C", 0.5, 0.1667, 0.5189], ["C", 0.6667, 0.5, 0.5189], ["C", 0.8333, 0.8333, 0.5189], ["C", 0.6667, 1.0, 0.5189], ["C", 0.8333, 0.3333, 0.5189], ["C", 0.0, 0.6667, 0.5189], ["C", 0.0, 0.1667, 0.5189], ["Si", 0.1667, 0.5, 0.4784], ["Si", 0.3333, 0.8333, 0.4784], ["Si", 0.1667, 1.0, 0.4784], ["Si", 0.3333, 0.3333, 0.4784], ["Si", 0.5, 0.6667, 0.4784], ["Si", 0.5, 0.1667, 0.4784], ["Si", 0.6667, 0.5, 0.4784], ["Si", 0.8333, 0.8333, 0.4784], ["Si", 0.6667, 1.0, 0.4784], ["Si", 0.8333, 0.3333, 0.4784], ["Si", 0.0, 0.6667, 0.4784], ["Si", 0.0, 0.1667, 0.4784], ["C", 0.1667, 0.6667, 0.4649], ["C", 0.3333, 0.0, 0.4649], ["C", 0.1667, 0.1667, 0.4649], ["C", 0.3333, 0.5, 0.4649], ["C", 0.5, 0.8333, 0.4649], ["C", 0.5, 0.3333, 0.4649], ["C", 0.6667, 0.6667, 0.4649], ["C", 0.8333, 0.0, 0.4649], ["C", 0.6667, 0.1667, 0.4649], ["C", 0.8333, 0.5, 0.4649], ["C", 0.0, 0.8333, 0.4649], ["C", 0.0, 0.3333, 0.4649], ["Si", 0.1667, 0.6667, 0.4246], ["Si", 0.3333, 0.0, 0.4246], ["Si", 0.1667, 0.1667, 0.4246], ["Si", 0.3333, 0.5, 0.4246], ["Si", 0.5, 0.8333, 0.4246], ["Si", 0.5, 0.3333, 0.4246], ["Si", 0.6667, 0.6667, 0.4246], ["Si", 0.8333, 0.0, 0.4246], ["Si", 0.6667, 0.1667, 0.4246], ["Si", 0.8333, 0.5, 0.4246], ["Si", 0.0, 0.8333, 0.4246], ["Si", 0.0, 0.3333, 0.4246], ["C", 1.0, 0.5, 0.4112], ["C", 0.1667, 0.8333, 0.4112], ["C", 0.0, 0.0, 0.4112], ["C", 0.1667, 0.3333, 0.4112], ["C", 0.3333, 0.6667, 0.4112], ["C", 0.3333, 0.1667, 0.4112], ["C", 0.5, 0.5, 0.4112], ["C", 0.6667, 0.8333, 0.4112], ["C", 0.5, 1.0, 0.4112], ["C", 0.6667, 0.3333, 0.4112], ["C", 0.8333, 0.6667, 0.4112], ["C", 0.8333, 0.1667, 0.4112], ["Si", 1.0, 0.5, 0.3707], ["Si", 0.1667, 0.8333, 0.3707], ["Si", 0.0, 0.0, 0.3707], ["Si", 0.1667, 0.3333, 0.3707], ["Si", 0.3333, 0.6667, 0.3707], ["Si", 0.3333, 0.1667, 0.3707], ["Si", 0.5, 0.5, 0.3707], ["Si", 0.6667, 0.8333, 0.3707], ["Si", 0.5, 1.0, 0.3707], ["Si", 0.6667, 0.3333, 0.3707], ["Si", 0.8333, 0.6667, 0.3707], ["Si", 0.8333, 0.1667, 0.3707], ["C", 0.1667, 0.6667, 0.3572], ["C", 0.3333, 0.0, 0.3572], ["C", 0.1667, 0.1667, 0.3572], ["C", 0.3333, 0.5, 0.3572], ["C", 0.5, 0.8333, 0.3572], ["C", 0.5, 0.3333, 0.3572], ["C", 0.6667, 0.6667, 0.3572], ["C", 0.8333, 0.0, 0.3572], ["C", 0.6667, 0.1667, 0.3572], ["C", 0.8333, 0.5, 0.3572], ["C", 0.0, 0.8333, 0.3572], ["C", 0.0, 0.3333, 0.3572], ["H", 0.1667, 0.6667, 0.3343], ["H", 0.3333, 0.0, 0.3343], ["H", 0.1667, 0.1667, 0.3343], ["H", 0.3333, 0.5, 0.3343], ["H", 0.5, 0.8333, 0.3343], ["H", 0.5, 0.3333, 0.3343], ["H", 0.6667, 0.6667, 0.3343], ["H", 0.8333, 0.0, 0.3343], ["H", 0.6667, 0.1667, 0.3343], ["H", 0.8333, 0.5, 0.3343], ["H", 0.0, 0.8333, 0.3343], ["H", 0.0, 0.3333, 0.3343], ["Si", 0.0013, 0.5034, 0.9997], ["Si", 0.1736, 0.8445, 0.9981], ["Si", 0.9989, 0.0029, 0.0002], ["Si", 0.1654, 0.3376, 0.9997], ["Si", 0.3358, 0.6677, 0.9979], ["Si", 0.3358, 0.1707, 0.001], ["Si", 0.4967, 0.498, 0.0016], ["Si", 0.6632, 0.8333, 0.0012], ["Si", 0.4998, 0.0032, 0.9995], ["Si", 0.6648, 0.3385, 0.9989], ["Si", 0.8342, 0.6712, 0.9996], ["Si", 0.8347, 0.1715, 0.9999], ["C", 0.1692, 0.6727, 0.0115], ["C", 0.3358, 0.0049, 0.0141], ["C", 0.1664, 0.1694, 0.0125], ["C", 0.3317, 0.5012, 0.0139], ["C", 0.4993, 0.8361, 0.0131], ["C", 0.5001, 0.3347, 0.0147], ["C", 0.6659, 0.6675, 0.0138], ["C", 0.8317, 0.0019, 0.0135], ["C", 0.6671, 0.1709, 0.0124], ["C", 0.8336, 0.5039, 0.0124], ["C", 0.0025, 0.8371, 0.0128], ["C", 0.0001, 0.3367, 0.0143], ["Si", 0.1674, 0.668, 0.0528], ["Si", 0.3337, 0.0005, 0.0539], ["Si", 0.1665, 0.1672, 0.0535], ["Si", 0.3326, 0.5003, 0.0538], ["Si", 0.4995, 0.8337, 0.0535], ["Si", 0.5001, 0.3332, 0.0543], ["Si", 0.6666, 0.6667, 0.054], ["Si", 0.833, 0.0004, 0.0538], ["Si", 0.6667, 0.1675, 0.0533], ["Si", 0.8333, 0.5007, 0.0533], ["Si", 0.0008, 0.8338, 0.0534], ["Si", 0.0002, 0.3341, 0.054], ["C", 0.1667, 0.5, 0.0672], ["C", 0.3333, 0.8333, 0.0672], ["C", 0.1667, 1.0, 0.0672], ["C", 0.3333, 0.3333, 0.0672], ["C", 0.5, 0.6667, 0.0672], ["C", 0.5, 0.1667, 0.0672], ["C", 0.6667, 0.5, 0.0672], ["C", 0.8333, 0.8333, 0.0672], ["C", 0.6667, 1.0, 0.0672], ["C", 0.8333, 0.3333, 0.0672], ["C", 0.0, 0.6667, 0.0672], ["C", 0.0, 0.1667, 0.0672], ["Si", 0.1667, 0.5, 0.1077], ["Si", 0.3333, 0.8333, 0.1077], ["Si", 0.1667, 1.0, 0.1077], ["Si", 0.3333, 0.3333, 0.1077], ["Si", 0.5, 0.6667, 0.1077], ["Si", 0.5, 0.1667, 0.1077], ["Si", 0.6667, 0.5, 0.1077], ["Si", 0.8333, 0.8333, 0.1077], ["Si", 0.6667, 1.0, 0.1077], ["Si", 0.8333, 0.3333, 0.1077], ["Si", 0.0, 0.6667, 0.1077], ["Si", 0.0, 0.1667, 0.1077], ["C", 0.1667, 0.6667, 0.1212], ["C", 0.3333, 0.0, 0.1212], ["C", 0.1667, 0.1667, 0.1212], ["C", 0.3333, 0.5, 0.1212], ["C", 0.5, 0.8333, 0.1212], ["C", 0.5, 0.3333, 0.1212], ["C", 0.6667, 0.6667, 0.1212], ["C", 0.8333, 0.0, 0.1212], ["C", 0.6667, 0.1667, 0.1212], ["C", 0.8333, 0.5, 0.1212], ["C", 0.0, 0.8333, 0.1212], ["C", 0.0, 0.3333, 0.1212], ["Si", 0.1667, 0.6667, 0.1616], ["Si", 0.3333, 0.0, 0.1616], ["Si", 0.1667, 0.1667, 0.1616], ["Si", 0.3333, 0.5, 0.1616], ["Si", 0.5, 0.8333, 0.1616], ["Si", 0.5, 0.3333, 0.1616], ["Si", 0.6667, 0.6667, 0.1616], ["Si", 0.8333, 0.0, 0.1616], ["Si", 0.6667, 0.1667, 0.1616], ["Si", 0.8333, 0.5, 0.1616], ["Si", 0.0, 0.8333, 0.1616], ["Si", 0.0, 0.3333, 0.1616], ["C", 1.0, 0.5, 0.1749], ["C", 0.1667, 0.8333, 0.1749], ["C", 0.0, 0.0, 0.1749], ["C", 0.1667, 0.3333, 0.1749], ["C", 0.3333, 0.6667, 0.1749], ["C", 0.3333, 0.1667, 0.1749], ["C", 0.5, 0.5, 0.1749], ["C", 0.6667, 0.8333, 0.1749], ["C", 0.5, 1.0, 0.1749], ["C", 0.6667, 0.3333, 0.1749], ["C", 0.8333, 0.6667, 0.1749], ["C", 0.8333, 0.1667, 0.1749], ["Si", 1.0, 0.5, 0.2154], ["Si", 0.1667, 0.8333, 0.2154], ["Si", 0.0, 0.0, 0.2154], ["Si", 0.1667, 0.3333, 0.2154], ["Si", 0.3333, 0.6667, 0.2154], ["Si", 0.3333, 0.1667, 0.2154], ["Si", 0.5, 0.5, 0.2154], ["Si", 0.6667, 0.8333, 0.2154], ["Si", 0.5, 1.0, 0.2154], ["Si", 0.6667, 0.3333, 0.2154], ["Si", 0.8333, 0.6667, 0.2154], ["Si", 0.8333, 0.1667, 0.2154], ["C", 0.1667, 0.6667, 0.2289], ["C", 0.3333, 0.0, 0.2289], ["C", 0.1667, 0.1667, 0.2289], ["C", 0.3333, 0.5, 0.2289], ["C", 0.5, 0.8333, 0.2289], ["C", 0.5, 0.3333, 0.2289], ["C", 0.6667, 0.6667, 0.2289], ["C", 0.8333, 0.0, 0.2289], ["C", 0.6667, 0.1667, 0.2289], ["C", 0.8333, 0.5, 0.2289], ["C", 0.0, 0.8333, 0.2289], ["C", 0.0, 0.3333, 0.2289], ["H", 0.1667, 0.6667, 0.2518], ["H", 0.3333, 0.0, 0.2518], ["H", 0.1667, 0.1667, 0.2518], ["H", 0.3333, 0.5, 0.2518], ["H", 0.5, 0.8333, 0.2518], ["H", 0.5, 0.3333, 0.2518], ["H", 0.6667, 0.6667, 0.2518], ["H", 0.8333, 0.0, 0.2518], ["H", 0.6667, 0.1667, 0.2518], ["H", 0.8333, 0.5, 0.2518], ["H", 0.0, 0.8333, 0.2518], ["H", 0.0, 0.3333, 0.2518], ["O", 0.6745, 0.2436, 0.675], ["Ge", 0.1939, 0.114, 0.6431], ["O", 0.0767, 0.4939, 0.8342], ["O", 0.1956, 0.8805, 0.9636], ["O", 0.2479, 0.7499, 0.6703], ["O", 0.47, 0.1787, 0.922], ["O", 0.1511, 0.7344, 0.8689], ["O", 0.0173, 0.5174, 0.6211], ["O", 0.5851, 0.0761, 0.7377], ["O", 0.9925, 0.3437, 0.9134], ["O", 0.7335, 0.3478, 0.8734], ["O", 0.0491, 0.9847, 0.9055], ["O", 0.515, 0.4518, 0.9155], ["Ge", 0.3132, 0.7921, 0.8885], ["O", 0.4963, 0.1542, 0.8246], ["Ge", 0.1031, 0.1083, 0.7785], ["O", 0.3147, 0.9214, 0.9109], ["O", 0.6416, 0.8149, 0.6216], ["Ge", 0.4803, 0.7648, 0.7927], ["O", 0.812, 0.7929, 0.6708], ["O", 0.151, 0.3375, 0.9647], ["Ge", 0.3571, 0.0154, 0.9442], ["O", 0.0724, 0.2214, 0.8622], ["O", 0.5249, 0.0128, 0.6233], ["Ge", 0.1407, 0.6801, 0.6384], ["Ge", 0.3516, 0.3971, 0.7695], ["Ge", 0.8613, 0.1329, 0.6878], ["O", 0.5333, 0.6384, 0.8034], ["O", 0.8219, 0.658, 0.6203], ["O", 0.4682, 0.3564, 0.7877], ["O", 0.9885, 0.6635, 0.6652], ["Ge", 0.2453, 0.5212, 0.822], ["Ge", 0.8992, 0.5389, 0.7411], ["O", 0.2352, 0.4428, 0.7888], ["Dy", 0.4847, 0.1582, 0.8723], ["O", 0.3856, 0.7433, 0.7602], ["O", 0.75, 0.4735, 0.7198], ["Ge", 0.6372, 0.949, 0.733], ["O", 0.8836, 0.5875, 0.835], ["Ge", 0.8121, 0.6382, 0.6568], ["O", 0.4876, 0.4798, 0.967], ["Ge", 0.6148, 0.9212, 0.8544], ["O", 0.8476, 0.1833, 0.965], ["Ge", 0.5295, 0.5957, 0.8408], ["O", 0.879, 0.6255, 0.7697], ["O", 0.2854, 0.2713, 0.6642], ["O", 0.3541, 0.6625, 0.9641], ["Ge", 0.8319, 0.8438, 0.9508], ["O", 0.6617, 0.8698, 0.7653], ["Ge", 0.9703, 0.7866, 0.7892], ["O", 0.0175, 0.8351, 0.712], ["Ge", 0.9979, 0.3384, 0.9493], ["O", 0.2045, 0.2414, 0.7528], ["O", 0.982, 0.9964, 0.9648], ["Ge", 0.4025, 0.6422, 0.7314], ["O", 0.8341, 0.6899, 0.9643], ["O", 0.8263, 0.8012, 0.8051], ["O", 0.0357, 0.9324, 0.7652], ["O", 0.2418, 0.5053, 0.7168], ["Dy", 0.9281, 0.2962, 0.8712], ["O", 0.4713, 0.2425, 0.7131], ["O", 0.3435, 0.4885, 0.8476], ["O", 0.0314, 0.0311, 0.6222], ["Ge", 0.1486, 0.7981, 0.6955], ["Ge", 0.6783, 0.1735, 0.6402], ["O", 0.9993, 0.0937, 0.6804], ["Ge", 0.6301, 0.3569, 0.6935], ["O", 0.9395, 0.1074, 0.7892], ["O", 0.6668, 0.8236, 0.9655], ["O", 0.8327, 0.1903, 0.6215], ["O", 0.35, 0.1768, 0.9654], ["Ge", 0.7916, 0.9367, 0.7945], ["O", 0.7475, 0.0799, 0.8668], ["O", 0.1137, 0.7864, 0.8078], ["Ge", 0.0706, 0.6627, 0.8364], ["O", 0.189, 0.3556, 0.6213], ["Ge", 0.7647, 0.5176, 0.8645], ["O", 0.9461, 0.9192, 0.856], ["O", 0.3351, 0.1529, 0.6194], ["O", 0.6491, 0.4915, 0.6692], ["O", 0.4917, 0.0035, 0.9646], ["Ge", 0.3459, 0.4338, 0.6448], ["Dy", 0.5034, 0.8039, 0.6549], ["O", 0.8151, 0.0452, 0.7215], ["O", 0.2783, 0.1217, 0.8657], ["O", 0.6641, 0.3139, 0.6209], ["Ge", 0.3938, 0.1736, 0.7997], ["O", 0.7074, 0.0405, 0.6664], ["Ge", 0.4223, 0.0808, 0.7324], ["O", 0.4544, 0.9198, 0.864], ["O", 0.0632, 0.6223, 0.7177], ["O", 0.6538, 0.3503, 0.9643], ["O", 0.4898, 0.4858, 0.6203], ["O", 0.3617, 0.6719, 0.8996], ["Ge", 0.8971, 0.8345, 0.8898], ["O", 0.3583, 0.0745, 0.7668], ["O", 0.6001, 0.4879, 0.8499], ["O", 0.9979, 0.4898, 0.9648], ["Ge", 0.979, 0.9226, 0.6845], ["O", 0.3992, 0.5789, 0.6668], ["O", 0.3362, 0.7152, 0.8175], ["Ge", 0.1053, 0.0846, 0.871], ["O", 0.162, 0.831, 0.6192], ["O", 0.9648, 0.3251, 0.69], ["Dy", 0.4829, 0.6323, 0.9321], ["O", 0.7624, 0.8172, 0.9158], ["O", 0.5284, 0.7944, 0.7104], ["Ge", 0.5081, 0.3399, 0.9431], ["O", 0.8493, 0.6518, 0.8906], ["O", 0.3136, 0.6875, 0.6211], ["O", 0.6159, 0.7589, 0.8608], ["O", 0.1479, 0.9677, 0.6674], ["O", 0.9494, 0.4049, 0.7482], ["O", 0.312, 0.9222, 0.7135], ["Ge", 0.0603, 0.4457, 0.7174], ["O", 0.6332, 0.9248, 0.8141], ["O", 0.2117, 0.1309, 0.8081], ["O", 0.4675, 0.5343, 0.7455]]}, "structure_after_r2scan": {"lattice_angstrom": [[9.228, 5.328, 0.0], [-9.228, 5.328, 0.0], [0.0, 0.0, 46.755]], "sites_fractional": [["Si", 0.0009, 0.499, 0.5856], ["Si", 0.1648, 0.8313, 0.5847], ["Si", 0.0045, 0.0042, 0.5873], ["Si", 0.1712, 0.3374, 0.5863], ["Si", 0.3305, 0.669, 0.5855], ["Si", 0.3344, 0.1634, 0.5848], ["Si", 0.4984, 0.4964, 0.5859], ["Si", 0.6628, 0.8274, 0.5874], ["Si", 0.5021, 0.999, 0.5865], ["Si", 0.6661, 0.3292, 0.5861], ["Si", 0.8292, 0.6615, 0.5862], ["Si", 0.8334, 0.1669, 0.5868], ["C", 0.1645, 0.6653, 0.5715], ["C", 0.3344, 0.997, 0.5726], ["C", 0.169, 0.1688, 0.5727], ["C", 0.3348, 0.5033, 0.5727], ["C", 0.4994, 0.8329, 0.5729], ["C", 0.5007, 0.3312, 0.5726], ["C", 0.6652, 0.6635, 0.5728], ["C", 0.8335, 0.9986, 0.5748], ["C", 0.6668, 0.1643, 0.5723], ["C", 0.8329, 0.4972, 0.573], ["C", 0.9974, 0.833, 0.5736], ["C", 0.0011, 0.332, 0.5735], ["Si", 0.1663, 0.6663, 0.5317], ["Si", 0.334, 0.9993, 0.5321], ["Si", 0.1669, 0.1672, 0.5324], ["Si", 0.3337, 0.5008, 0.5323], ["Si", 0.4998, 0.8334, 0.5325], ["Si", 0.5004, 0.333, 0.5323], ["Si", 0.6662, 0.666, 0.5325], ["Si", 0.8333, 0.9996, 0.5332], ["Si", 0.6665, 0.1659, 0.5322], ["Si", 0.8331, 0.4993, 0.5324], ["Si", 0.9989, 0.8333, 0.5326], ["Si", 0.0001, 0.3328, 0.5326], ["C", 0.1667, 0.5, 0.5189], ["C", 0.3333, 0.8333, 0.5189], ["C", 0.1667, 1.0, 0.5189], ["C", 0.3333, 0.3333, 0.5189], ["C", 0.5, 0.6667, 0.5189], ["C", 0.5, 0.1667, 0.5189], ["C", 0.6667, 0.5, 0.5189], ["C", 0.8333, 0.8333, 0.5189], ["C", 0.6667, 1.0, 0.5189], ["C", 0.8333, 0.3333, 0.5189], ["C", 0.0, 0.6667, 0.5189], ["C", 0.0, 0.1667, 0.5189], ["Si", 0.1667, 0.5, 0.4784], ["Si", 0.3333, 0.8333, 0.4784], ["Si", 0.1667, 1.0, 0.4784], ["Si", 0.3333, 0.3333, 0.4784], ["Si", 0.5, 0.6667, 0.4784], ["Si", 0.5, 0.1667, 0.4784], ["Si", 0.6667, 0.5, 0.4784], ["Si", 0.8333, 0.8333, 0.4784], ["Si", 0.6667, 1.0, 0.4784], ["Si", 0.8333, 0.3333, 0.4784], ["Si", 0.0, 0.6667, 0.4784], ["Si", 0.0, 0.1667, 0.4784], ["C", 0.1667, 0.6667, 0.4649], ["C", 0.3333, 0.0, 0.4649], ["C", 0.1667, 0.1667, 0.4649], ["C", 0.3333, 0.5, 0.4649], ["C", 0.5, 0.8333, 0.4649], ["C", 0.5, 0.3333, 0.4649], ["C", 0.6667, 0.6667, 0.4649], ["C", 0.8333, 0.0, 0.4649], ["C", 0.6667, 0.1667, 0.4649], ["C", 0.8333, 0.5, 0.4649], ["C", 0.0, 0.8333, 0.4649], ["C", 0.0, 0.3333, 0.4649], ["Si", 0.1667, 0.6667, 0.4246], ["Si", 0.3333, 0.0, 0.4246], ["Si", 0.1667, 0.1667, 0.4246], ["Si", 0.3333, 0.5, 0.4246], ["Si", 0.5, 0.8333, 0.4246], ["Si", 0.5, 0.3333, 0.4246], ["Si", 0.6667, 0.6667, 0.4246], ["Si", 0.8333, 0.0, 0.4246], ["Si", 0.6667, 0.1667, 0.4246], ["Si", 0.8333, 0.5, 0.4246], ["Si", 0.0, 0.8333, 0.4246], ["Si", 0.0, 0.3333, 0.4246], ["C", 1.0, 0.5, 0.4112], ["C", 0.1667, 0.8333, 0.4112], ["C", 0.0, 0.0, 0.4112], ["C", 0.1667, 0.3333, 0.4112], ["C", 0.3333, 0.6667, 0.4112], ["C", 0.3333, 0.1667, 0.4112], ["C", 0.5, 0.5, 0.4112], ["C", 0.6667, 0.8333, 0.4112], ["C", 0.5, 1.0, 0.4112], ["C", 0.6667, 0.3333, 0.4112], ["C", 0.8333, 0.6667, 0.4112], ["C", 0.8333, 0.1667, 0.4112], ["Si", 1.0, 0.5, 0.3707], ["Si", 0.1667, 0.8333, 0.3707], ["Si", 0.0, 0.0, 0.3707], ["Si", 0.1667, 0.3333, 0.3707], ["Si", 0.3333, 0.6667, 0.3707], ["Si", 0.3333, 0.1667, 0.3707], ["Si", 0.5, 0.5, 0.3707], ["Si", 0.6667, 0.8333, 0.3707], ["Si", 0.5, 1.0, 0.3707], ["Si", 0.6667, 0.3333, 0.3707], ["Si", 0.8333, 0.6667, 0.3707], ["Si", 0.8333, 0.1667, 0.3707], ["C", 0.1667, 0.6667, 0.3572], ["C", 0.3333, 0.0, 0.3572], ["C", 0.1667, 0.1667, 0.3572], ["C", 0.3333, 0.5, 0.3572], ["C", 0.5, 0.8333, 0.3572], ["C", 0.5, 0.3333, 0.3572], ["C", 0.6667, 0.6667, 0.3572], ["C", 0.8333, 0.0, 0.3572], ["C", 0.6667, 0.1667, 0.3572], ["C", 0.8333, 0.5, 0.3572], ["C", 0.0, 0.8333, 0.3572], ["C", 0.0, 0.3333, 0.3572], ["H", 0.1667, 0.6667, 0.3343], ["H", 0.3333, 0.0, 0.3343], ["H", 0.1667, 0.1667, 0.3343], ["H", 0.3333, 0.5, 0.3343], ["H", 0.5, 0.8333, 0.3343], ["H", 0.5, 0.3333, 0.3343], ["H", 0.6667, 0.6667, 0.3343], ["H", 0.8333, 0.0, 0.3343], ["H", 0.6667, 0.1667, 0.3343], ["H", 0.8333, 0.5, 0.3343], ["H", 0.0, 0.8333, 0.3343], ["H", 0.0, 0.3333, 0.3343], ["Si", 0.0006, 0.5012, 0.9996], ["Si", 0.1725, 0.8414, 0.9982], ["Si", 0.9985, 0.0011, 0.0002], ["Si", 0.1652, 0.3356, 1.0], ["Si", 0.3362, 0.6656, 0.9981], ["Si", 0.335, 0.1687, 0.0014], ["Si", 0.4959, 0.4954, 0.0019], ["Si", 0.663, 0.8317, 0.0013], ["Si", 0.4997, 0.0012, 0.9999], ["Si", 0.6642, 0.3356, 0.9991], ["Si", 0.8336, 0.6687, 1.0], ["Si", 0.8335, 0.1688, 0.0003], ["C", 0.1687, 0.6704, 0.0112], ["C", 0.3348, 0.0025, 0.0139], ["C", 0.166, 0.1677, 0.0125], ["C", 0.3314, 0.4993, 0.0139], ["C", 0.4992, 0.8345, 0.0131], ["C", 0.4999, 0.3327, 0.0148], ["C", 0.6652, 0.6655, 0.0137], ["C", 0.8315, 0.0001, 0.0134], ["C", 0.6665, 0.1688, 0.0125], ["C", 0.8333, 0.5017, 0.0123], ["C", 0.0022, 0.8353, 0.0127], ["C", 0.9996, 0.3348, 0.0142], ["Si", 0.1673, 0.6676, 0.0528], ["Si", 0.3335, 0.0001, 0.0539], ["Si", 0.1663, 0.1668, 0.0536], ["Si", 0.3324, 0.4998, 0.0539], ["Si", 0.4996, 0.8334, 0.0536], ["Si", 0.5001, 0.3328, 0.0544], ["Si", 0.6663, 0.6662, 0.054], ["Si", 0.8328, 0.0, 0.0539], ["Si", 0.6665, 0.1672, 0.0534], ["Si", 0.8332, 0.5002, 0.0533], ["Si", 0.0008, 0.8335, 0.0534], ["Si", 0.0001, 0.3338, 0.054], ["C", 0.1667, 0.5, 0.0672], ["C", 0.3333, 0.8333, 0.0672], ["C", 0.1667, 1.0, 0.0672], ["C", 0.3333, 0.3333, 0.0672], ["C", 0.5, 0.6667, 0.0672], ["C", 0.5, 0.1667, 0.0672], ["C", 0.6667, 0.5, 0.0672], ["C", 0.8333, 0.8333, 0.0672], ["C", 0.6667, 1.0, 0.0672], ["C", 0.8333, 0.3333, 0.0672], ["C", 0.0, 0.6667, 0.0672], ["C", 0.0, 0.1667, 0.0672], ["Si", 0.1667, 0.5, 0.1077], ["Si", 0.3333, 0.8333, 0.1077], ["Si", 0.1667, 1.0, 0.1077], ["Si", 0.3333, 0.3333, 0.1077], ["Si", 0.5, 0.6667, 0.1077], ["Si", 0.5, 0.1667, 0.1077], ["Si", 0.6667, 0.5, 0.1077], ["Si", 0.8333, 0.8333, 0.1077], ["Si", 0.6667, 1.0, 0.1077], ["Si", 0.8333, 0.3333, 0.1077], ["Si", 0.0, 0.6667, 0.1077], ["Si", 0.0, 0.1667, 0.1077], ["C", 0.1667, 0.6667, 0.1212], ["C", 0.3333, 0.0, 0.1212], ["C", 0.1667, 0.1667, 0.1212], ["C", 0.3333, 0.5, 0.1212], ["C", 0.5, 0.8333, 0.1212], ["C", 0.5, 0.3333, 0.1212], ["C", 0.6667, 0.6667, 0.1212], ["C", 0.8333, 0.0, 0.1212], ["C", 0.6667, 0.1667, 0.1212], ["C", 0.8333, 0.5, 0.1212], ["C", 0.0, 0.8333, 0.1212], ["C", 0.0, 0.3333, 0.1212], ["Si", 0.1667, 0.6667, 0.1616], ["Si", 0.3333, 0.0, 0.1616], ["Si", 0.1667, 0.1667, 0.1616], ["Si", 0.3333, 0.5, 0.1616], ["Si", 0.5, 0.8333, 0.1616], ["Si", 0.5, 0.3333, 0.1616], ["Si", 0.6667, 0.6667, 0.1616], ["Si", 0.8333, 0.0, 0.1616], ["Si", 0.6667, 0.1667, 0.1616], ["Si", 0.8333, 0.5, 0.1616], ["Si", 0.0, 0.8333, 0.1616], ["Si", 0.0, 0.3333, 0.1616], ["C", 1.0, 0.5, 0.1749], ["C", 0.1667, 0.8333, 0.1749], ["C", 0.0, 0.0, 0.1749], ["C", 0.1667, 0.3333, 0.1749], ["C", 0.3333, 0.6667, 0.1749], ["C", 0.3333, 0.1667, 0.1749], ["C", 0.5, 0.5, 0.1749], ["C", 0.6667, 0.8333, 0.1749], ["C", 0.5, 1.0, 0.1749], ["C", 0.6667, 0.3333, 0.1749], ["C", 0.8333, 0.6667, 0.1749], ["C", 0.8333, 0.1667, 0.1749], ["Si", 1.0, 0.5, 0.2154], ["Si", 0.1667, 0.8333, 0.2154], ["Si", 0.0, 0.0, 0.2154], ["Si", 0.1667, 0.3333, 0.2154], ["Si", 0.3333, 0.6667, 0.2154], ["Si", 0.3333, 0.1667, 0.2154], ["Si", 0.5, 0.5, 0.2154], ["Si", 0.6667, 0.8333, 0.2154], ["Si", 0.5, 1.0, 0.2154], ["Si", 0.6667, 0.3333, 0.2154], ["Si", 0.8333, 0.6667, 0.2154], ["Si", 0.8333, 0.1667, 0.2154], ["C", 0.1667, 0.6667, 0.2289], ["C", 0.3333, 0.0, 0.2289], ["C", 0.1667, 0.1667, 0.2289], ["C", 0.3333, 0.5, 0.2289], ["C", 0.5, 0.8333, 0.2289], ["C", 0.5, 0.3333, 0.2289], ["C", 0.6667, 0.6667, 0.2289], ["C", 0.8333, 0.0, 0.2289], ["C", 0.6667, 0.1667, 0.2289], ["C", 0.8333, 0.5, 0.2289], ["C", 0.0, 0.8333, 0.2289], ["C", 0.0, 0.3333, 0.2289], ["H", 0.1667, 0.6667, 0.2518], ["H", 0.3333, 0.0, 0.2518], ["H", 0.1667, 0.1667, 0.2518], ["H", 0.3333, 0.5, 0.2518], ["H", 0.5, 0.8333, 0.2518], ["H", 0.5, 0.3333, 0.2518], ["H", 0.6667, 0.6667, 0.2518], ["H", 0.8333, 0.0, 0.2518], ["H", 0.6667, 0.1667, 0.2518], ["H", 0.8333, 0.5, 0.2518], ["H", 0.0, 0.8333, 0.2518], ["H", 0.0, 0.3333, 0.2518], ["O", 0.6604, 0.2187, 0.6741], ["Ge", 0.1904, 0.1038, 0.6431], ["O", 0.0677, 0.4613, 0.8369], ["O", 0.1937, 0.8742, 0.9631], ["O", 0.2379, 0.7262, 0.6709], ["O", 0.4604, 0.168, 0.922], ["O", 0.1398, 0.7077, 0.8712], ["O", 0.0149, 0.5098, 0.6209], ["O", 0.5688, 0.0377, 0.7381], ["O", 0.9869, 0.3302, 0.9138], ["O", 0.7172, 0.3087, 0.8756], ["O", 0.049, 0.9453, 0.9062], ["O", 0.5151, 0.444, 0.9159], ["Ge", 0.3044, 0.7649, 0.89], ["O", 0.4853, 0.1155, 0.8258], ["Ge", 0.09, 0.0659, 0.7796], ["O", 0.3343, 0.9138, 0.9104], ["O", 0.6403, 0.8083, 0.6213], ["Ge", 0.4686, 0.7263, 0.7935], ["O", 0.8073, 0.7754, 0.6709], ["O", 0.1507, 0.3342, 0.9647], ["Ge", 0.3552, 0.0081, 0.9448], ["O", 0.0575, 0.1811, 0.8651], ["O", 0.5193, 0.0055, 0.623], ["Ge", 0.1425, 0.6708, 0.6376], ["Ge", 0.3344, 0.3577, 0.771], ["Ge", 0.8474, 0.1017, 0.6889], ["O", 0.5207, 0.6001, 0.8047], ["O", 0.8131, 0.6419, 0.6208], ["O", 0.4493, 0.3187, 0.7902], ["O", 0.9826, 0.6479, 0.6654], ["Ge", 0.2331, 0.4856, 0.8236], ["Ge", 0.8807, 0.4948, 0.7429], ["O", 0.2179, 0.4016, 0.7908], ["Dy", 0.4745, 0.116, 0.8746], ["O", 0.3692, 0.6987, 0.7615], ["O", 0.7194, 0.4053, 0.7254], ["Ge", 0.6265, 0.9147, 0.7338], ["O", 0.8706, 0.5478, 0.8382], ["Ge", 0.805, 0.6194, 0.6571], ["O", 0.4849, 0.4728, 0.9672], ["Ge", 0.6023, 0.8831, 0.8558], ["O", 0.8459, 0.1792, 0.9652], ["Ge", 0.5178, 0.5584, 0.8422], ["O", 0.8639, 0.5848, 0.7712], ["O", 0.2785, 0.2614, 0.6643], ["O", 0.3572, 0.6602, 0.9643], ["Ge", 0.8325, 0.8397, 0.9512], ["O", 0.6471, 0.8353, 0.7668], ["Ge", 0.9548, 0.7455, 0.7907], ["O", 0.0102, 0.8145, 0.7117], ["Ge", 0.9964, 0.3331, 0.9499], ["O", 0.1876, 0.2021, 0.7543], ["O", 0.9821, 0.9936, 0.9646], ["Ge", 0.3901, 0.6059, 0.7316], ["O", 0.8337, 0.6858, 0.9645], ["O", 0.8114, 0.7609, 0.8065], ["O", 0.0206, 0.8895, 0.7664], ["O", 0.229, 0.479, 0.7156], ["Dy", 0.9152, 0.26, 0.8731], ["O", 0.4503, 0.1984, 0.7118], ["O", 0.3316, 0.4526, 0.849], ["O", 0.0279, 0.0253, 0.6226], ["Ge", 0.1302, 0.7609, 0.6962], ["Ge", 0.671, 0.1655, 0.6386], ["O", 0.9929, 0.0739, 0.6825], ["Ge", 0.6146, 0.3244, 0.6945], ["O", 0.9277, 0.0661, 0.7909], ["O", 0.6679, 0.8215, 0.9653], ["O", 0.8264, 0.1785, 0.6221], ["O", 0.3488, 0.172, 0.9656], ["Ge", 0.7777, 0.8973, 0.7959], ["O", 0.7319, 0.0427, 0.8686], ["O", 0.0964, 0.745, 0.8098], ["Ge", 0.0575, 0.6278, 0.8392], ["O", 0.186, 0.3515, 0.6214], ["Ge", 0.7481, 0.4787, 0.8674], ["O", 0.9397, 0.8819, 0.8572], ["O", 0.3333, 0.1478, 0.6197], ["O", 0.6504, 0.4769, 0.6738], ["O", 0.4914, 0.9998, 0.9648], ["Ge", 0.3414, 0.4237, 0.6446], ["Dy", 0.5014, 0.7913, 0.6543], ["O", 0.8044, 0.0145, 0.723], ["O", 0.2731, 0.0925, 0.8657], ["O", 0.6639, 0.3114, 0.621], ["Ge", 0.3816, 0.1351, 0.8012], ["O", 0.6948, 0.0137, 0.6679], ["Ge", 0.4058, 0.0422, 0.7327], ["O", 0.4404, 0.8808, 0.8634], ["O", 0.0373, 0.584, 0.7177], ["O", 0.6513, 0.3431, 0.9642], ["O", 0.4881, 0.4798, 0.6207], ["O", 0.3508, 0.643, 0.9006], ["Ge", 0.8903, 0.7995, 0.8912], ["O", 0.3477, 0.0432, 0.7673], ["O", 0.5884, 0.4503, 0.8507], ["O", 0.997, 0.4856, 0.9646], ["Ge", 0.9778, 0.9044, 0.6838], ["O", 0.3985, 0.5671, 0.6673], ["O", 0.3251, 0.6784, 0.8183], ["Ge", 0.0993, 0.0487, 0.8721], ["O", 0.1602, 0.823, 0.6197], ["O", 0.9436, 0.2939, 0.6917], ["Dy", 0.487, 0.6258, 0.9335], ["O", 0.7619, 0.8027, 0.916], ["O", 0.52, 0.7591, 0.712], ["Ge", 0.504, 0.3313, 0.9438], ["O", 0.8337, 0.6151, 0.8929], ["O", 0.3135, 0.6814, 0.621], ["O", 0.6051, 0.7216, 0.8622], ["O", 0.1476, 0.9587, 0.6672], ["O", 0.9471, 0.3742, 0.7502], ["O", 0.2906, 0.8763, 0.7166], ["Ge", 0.0474, 0.4141, 0.7181], ["O", 0.6223, 0.8862, 0.8157], ["O", 0.1965, 0.0853, 0.8092], ["O", 0.4463, 0.4913, 0.7462]]}, "definitions": "The barrier for holes is the channel's valence edge less the insulator's, and that for electrons is the insulator's conduction edge less the channel's. By our own rule, the glass's valence edge passes over one filled level for every 20 anions, which in oxides usually puts it 0.2 to 0.7 eV under the highest, and with nitrogen can put it further. Its conduction edge passes over up to as many empty levels that are spread over fewer than ten atoms.", "run_times": ["r²SCAN and HSE06 on the channel's crystal in our DFT code (8 atoms): 8 s on 16 vCPUs (Intel Xeon).", "melt, quench and vibrations of the glass with PET-MAD, 6 runs (112 atoms): 1,043 to 1,981 s each on 4 vCPUs (AMD EPYC, Intel Xeon).", "r²SCAN relaxation of the glass in our DFT code, 6 runs (112 atoms): 235 to 755 s each on 16 vCPUs (Intel Xeon).", "levels of the glass in our DFT code, once with HSE06 and twice with dielectric-dependent PBE0, 6 runs (112 atoms): 383 to 974 s each on 16 vCPUs (AMD EPYC, Intel Xeon).", "melt and quench of the insulator on the channel with PET-MAD, 10 runs (286 atoms): 770 to 3,437 s each on 16 vCPUs (AMD EPYC, Intel Xeon).", "r²SCAN relaxation of the stack in our DFT code, 10 runs (382 atoms): 250 to 632 s each on 16 vCPUs (AMD EPYC, Intel Xeon)."]}